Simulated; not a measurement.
{"step": "Si• + H₂O → Si–OH + H", "site": "a dangling bond on Si, backed by two Si and one Ge (a model of the Pb1 centre)", "place": "1.0 Å into the Si₀.₇₅Ge₀.₂₅ from interface 1, strained Si₀.₇₅Ge₀.₂₅(001) under SiO₂", "stack": "SiO₂ on strained Si₀.₇₅Ge₀.₂₅(001)", "series": ["a molecule that passivates one dangling bond and frees an H atom (at H109, a dangling bond on Si, backed by two Si and one Ge (a model of the Pb1 centre)) in a stack of SiO₂ on strained Si₀.₇₅Ge₀.₂₅(001), by the molecule", "the step X• + H₂O → X–OH + H (X is the site's own atom), at the dangling bonds in a stack of SiO₂ on strained Si₀.₇₅Ge₀.₂₅(001)", "X• + H₂O → X–OH + H (X is the site's own atom), at the dangling bond that H109 leaves in a stack of SiO₂ on Si(001) (model 3), and in stacks of the same bonding, by the channel's share of Ge"], "model": "The clean cell has 208 atoms and is 10.9 × 10.9 Å in the plane. It repeats 18 Å of Si₀.₇₅Ge₀.₂₅ and 12 Å of amorphous SiO₂, with no vacuum. In the plane the Si₀.₇₅Ge₀.₂₅ has r²SCAN's lattice constant of Si (a = 5.444 Å). The alloy is ordered, but its atoms that bond to the film's anions are all Si, and so are those that bear H. Its band edges are those of a 16-atom cell of another order, which in r²SCAN lay within 0.06 eV (about 10% of the gap) of the mean of six random 64-atom ones. The film is one small, fully bonded network of about 2.2 g/cm³, which stands in for the glass. The channel's atoms with one, two and three bonds to O number 2, 5 and 2 at interface 1, and 2, 5 and 0 at interface 2. The cell has the bonds of a model of SiO₂ on Si(001). That is one of 48 networks that were annealed by switching bonds under a model of springs, with six H atoms on chosen sorts of site. The learned potential PET-MAD relaxed the lowest, and r²SCAN chose among eight for a low energy, a clean gap, a small field in the channel and a usual density. The cell was aged until 47 anneals and pushes with PET-MAD proposed nothing that r²SCAN put 0.01 eV lower. r²SCAN then relaxed its atoms and its period. A real interface has many local structures, and this is only one. The disorder of so small a cell leaves a built-in field of about 0.5 V/nm in the film, in HSE06, which shifts its levels with depth. The alloy's order has two planes of pure Si and two of half Ge in turn, which a trend with depth will follow. The three planes beside interface 2 have no Ge.", "method": "Plane-wave PAW DFT in our DFT code, with waves that fade out about a cutoff of 510 eV and end at 561, the one k-point (¼, ¼, ¼) and 0.01 eV of Gaussian smearing. A model of springs sketched routes for this step, with its possible partners and the sides from which they meet. PET-MAD and another learned potential followed those, and proposed 8 routes. The meta-GGA r²SCAN took a single point at each one's top, and relaxed the ends of the lowest 5, with all atoms free in a fixed lattice. It ran a climbing-image nudged elastic band of five inner images on 3 of them, and the one with about the lowest top is given, with a preference for the named bonds and for low ends. The screened hybrid HSE06 then relaxed that route's ends and band again. The values in the double range-separated hybrid HISS and the long-range corrected hybrid LC-ωPBE are single points on HSE06's structures. The values in r²SCAN+rVV10 and the GGA RPBE are single points on r²SCAN's structures. The periodic images of each stage's fitted dipole are removed by this study's own model of layered dielectrics. Every functional's start, top and end were solved with a search for lower electronic states. This is one step at one site of one model, and another mechanism can be lower. The energies have no vibrations, tunnelling or temperature.", "known_errors": "Against 10 measured activation energies of H₂'s reaction with dangling bonds and of the H's loss, with zero-point terms, HSE06 was 0.35 eV off on average (16% of their size). That missed our marks, but beat predicting no change between like cases. The others' mean misses were: HISS 0.36 eV (17%), r²SCAN 0.39 eV (18%). At the Si and Ge of a channel, its barriers counted from H₂ in the gas were on average 0.33 eV too low (21%), and its energies to free an H atom 0.48 eV too high (18%). Some of the measured barriers count from H₂ dissolved in the oxide, which could move that first error by 0.1 eV (6%) either way. Those are all in Si, SiGe, SiC or SiO₂, and no other material's, passivant's or step's energy was checked. In 162 cases drawn at random, a wider search from another seed found a top over 0.1 eV lower in r²SCAN for 11, by up to 1.05 eV (65% of its barrier). In 124 cases, VASP's r²SCAN barrier on the same structures differed by 0.01 eV on average (0.9%). A site alone was relaxed once from the clean stack's structure, with no search for lower forms. ", "notes": ["In HSE06 and r²SCAN the H that is given off ends bonded to Si97, and not as a free atom.", "In r²SCAN the program warned that an end may lie above its minimum, which would make the barrier from it too low."], "conventions": "The reaction energy is the end's less the start's. Each is this route's own local minimum, with the reactants or the products side by side, and their lowest form can lie well under it. Atoms keep their numbers in the clean stack, but for added ones and the site's own H, which follow those, and z runs across the layers. Each near atom is given in one periodic image, so a bond may cross the cell's edge. An IAO charge is an atom's charge in our DFT code's intrinsic atomic orbitals.", "bonds_in_HSE06": {"broken": ["Si97–Si102", "O209–H211"], "formed": ["Si97–H211", "Si102–O209"]}, "barrier_eV": {"HSE06": 2.02, "HISS": 2.1, "LC-ωPBE": 2.03, "r²SCAN": 1.91, "r²SCAN+rVV10": 1.91, "RPBE": 1.97}, "reverse_barrier_eV": {"HSE06": 1.94, "HISS": 2.11, "LC-ωPBE": 2.07, "r²SCAN": 1.88, "r²SCAN+rVV10": 1.88, "RPBE": 1.74}, "reaction_energy_eV": {"HSE06": 0.08, "HISS": -0.01, "LC-ωPBE": -0.04, "r²SCAN": 0.03, "r²SCAN+rVV10": 0.03, "RPBE": 0.23}, "eV over the neutral dangling bond alone and H₂O in the gas": {"start": {"HSE06": -0.12, "HISS": -0.15, "LC-ωPBE": -0.09, "r²SCAN": -0.33, "r²SCAN+rVV10": -0.52, "RPBE": 0.17}, "top": {"HSE06": 1.9, "HISS": 1.95, "LC-ωPBE": 1.94, "r²SCAN": 1.58, "r²SCAN+rVV10": 1.39, "RPBE": 2.14}, "end": {"HSE06": -0.04, "HISS": -0.16, "LC-ωPBE": -0.13, "r²SCAN": -0.3, "r²SCAN+rVV10": -0.49, "RPBE": 0.4}}, "agreement_of_the_functionals": {"spread_of_the_barrier": "0.19 eV, or 9% of HSE06's barrier", "all_give_the_reaction_energy_one_sign": false}, "paths": {"HSE06": {"distance_along_it_angstrom": [0.0, 3.29, 7.69, 11.74, 14.39, 16.85, 19.45], "uncorrected_energy_eV": [0.0, 0.07, 0.26, 0.23, 2.02, 0.76, 0.08], "lengths_angstrom": {"Si97–Si102": [2.33, 2.34, 2.34, 2.33, 2.31, 2.3, 3.45], "Si97–H211": [7.39, 6.87, 4.13, 3.55, 2.96, 2.92, 1.47], "Si102–O209": [7.12, 5.92, 3.41, 2.79, 2.34, 1.64, 1.66], "O209–H211": [0.96, 0.96, 0.96, 0.96, 1.62, 2.46, 2.33]}}, "r²SCAN": {"distance_along_it_angstrom": [0.0, 3.63, 4.34, 6.49, 10.8, 13.62, 16.15], "uncorrected_energy_eV": [0.0, 0.0, 0.03, 0.16, 1.91, 0.85, 0.03], "lengths_angstrom": {"Si97–Si102": [2.34, 2.34, 2.34, 2.34, 2.31, 2.32, 3.44], "Si97–H211": [7.38, 5.84, 5.43, 4.41, 2.93, 2.57, 1.47], "Si102–O209": [7.13, 5.85, 5.45, 4.09, 2.38, 1.66, 1.66], "O209–H211": [0.96, 0.96, 0.96, 0.96, 1.62, 2.41, 2.32]}}}, "hydrogen's_vibrations_in_r²SCAN": {"moving_atoms_with_all_others_held": ["H211"], "harmonic_modes_per_cm": {"start": [277, 1052, 3746], "top": ["673i", 557, 1893], "end": [765, 1025, 2187]}, "zero_point_energy_to_add_eV": {"barrier": {"H": -0.163, "D": -0.115}, "reverse_barrier": {"H": -0.095, "D": -0.067}, "reaction_energy": {"H": -0.068, "D": -0.048}}}, "rates": {"about": "Estimates as (kT/h) exp(−barrier/kT), with any zero-point term above, and with no entropy or tunnelling. They are for atoms that already lie as at that end, so the supply of a reactant isn't in them. A barrier under 0.15 eV has none, nor has a path with no top between its ends, or an end that is held or that lies over a dip. The isotope ratio is from the harmonic partition functions of the modes above. An error of 0.1 eV is a factor of 18 at 125 °C, and of 6 at 400 °C.", "forward at 125 °C": {"log10_per_second": {"HSE06": -10.6, "HISS": -11.6, "LC-ωPBE": -10.7, "r²SCAN": -9.2, "r²SCAN+rVV10": -9.2, "RPBE": -10.0}, "spread_in_decades": 2.4, "rate_over_that_with_D_for_every_moving_H": 4.6}, "forward at 400 °C": {"log10_per_second": {"HSE06": -0.8, "HISS": -1.4, "LC-ωPBE": -0.8, "r²SCAN": 0.1, "r²SCAN+rVV10": 0.1, "RPBE": -0.4}, "spread_in_decades": 1.5, "rate_over_that_with_D_for_every_moving_H": 2.6}, "reverse at 125 °C": {"log10_per_second": {"HSE06": -10.4, "HISS": -12.6, "LC-ωPBE": -12.1, "r²SCAN": -9.7, "r²SCAN+rVV10": -9.7, "RPBE": -7.9}, "spread_in_decades": 4.7, "rate_over_that_with_D_for_every_moving_H": 2.2}, "reverse at 400 °C": {"log10_per_second": {"HSE06": -0.7, "HISS": -1.9, "LC-ωPBE": -1.6, "r²SCAN": -0.2, "r²SCAN+rVV10": -0.2, "RPBE": 0.8}, "spread_in_decades": 2.7, "rate_over_that_with_D_for_every_moving_H": 1.7}}, "electrons_in_HSE06": {"gap of Si₀.₇₅Ge₀.₂₅, eV": 0.91, "start": {"iao_charges": {"O209": -0.8, "H210": 0.39, "H211": 0.39, "Si102": -0.09}, "hirshfeld_spins": {"Si102": 0.57}, "localised orbitals over the valence edge of Si₀.₇₅Ge₀.₂₅": [{"eV": 1.13, "spin": "down", "filling": 0.0, "largest_shares": {"Si102": 0.29}}]}, "top": {"iao_charges": {"O209": -0.62, "H210": 0.39, "H211": 0.04, "Si102": 0.12}, "hirshfeld_spins": {"O209": 0.57, "Si102": 0.15, "H211": 0.1}, "localised orbitals over the valence edge of Si₀.₇₅Ge₀.₂₅": [{"eV": 0.69, "spin": "down", "filling": 0.0, "largest_shares": {"O209": 0.41, "H211": 0.16, "Si102": 0.11, "Si94": 0.07}}]}, "end": {"iao_charges": {"O209": -0.81, "H210": 0.41, "H211": -0.22, "Si102": 0.55}, "hirshfeld_spins": {"Si102": 0.47}, "localised orbitals over the valence edge of Si₀.₇₅Ge₀.₂₅": [{"eV": -0.18, "spin": "up", "filling": 1.0, "largest_shares": {"Si102": 0.33, "Ge91": 0.06, "Si81": 0.05, "Si94": 0.05}}, {"eV": 1.33, "spin": "down", "filling": 0.0, "largest_shares": {"Si102": 0.18, "Si94": 0.04, "Si86": 0.03, "Ge91": 0.03}}]}}, "ends_in_HSE06": {"start": [{"atom": "O209", "bonds_angstrom": {"H211": 0.957, "H210": 0.966}, "bond_angles_degrees": [106.0]}, {"atom": "H210", "bonds_angstrom": {"O209": 0.966}}, {"atom": "H211", "bonds_angstrom": {"O209": 0.957}}, {"atom": "Si102", "bonds_angstrom": {"Si94": 2.317, "Si97": 2.334, "Ge91": 2.354}, "bond_angles_degrees": [108.3, 108.4, 113.3]}], "end": [{"atom": "O209", "bonds_angstrom": {"H210": 0.962, "Si102": 1.658}, "bond_angles_degrees": [115.0]}, {"atom": "H210", "bonds_angstrom": {"O209": 0.962}}, {"atom": "H211", "bonds_angstrom": {"Si97": 1.473}}, {"atom": "Si102", "bonds_angstrom": {"O209": 1.658, "Si94": 2.333, "Ge91": 2.348}, "bond_angles_degrees": [110.6, 112.8, 117.5]}]}, "near_atoms_in_HSE06_angstrom": {"start": {"H211": [0.23, 0.48, 5.91], "Si102": [0.27, -0.43, -1.37], "O209": [0.15, -0.45, 5.74], "H210": [1.03, -0.76, 5.49], "O152": [-2.11, 0.32, 0.8], "O191": [-0.13, 2.3, 0.89], "Si125": [-1.7, 1.88, 1.07], "Si97": [1.87, -2.04, -0.84], "Ge91": [1.34, 1.34, -2.5], "O197": [1.38, -2.82, 0.49], "Si94": [-1.39, -1.45, -2.63], "O177": [1.84, -1.46, 2.61], "Si138": [1.16, -2.81, 2.08], "Si131": [0.9, 3.57, 0.85], "O190": [2.26, 3.12, 0.13], "O108": [3.38, -1.42, -0.85], "O144": [-1.38, -4.09, -0.68], "O107": [2.15, -3.18, -1.95], "O166": [2.77, 0.91, 3.33], "Si124": [2.98, -0.71, 3.45], "Si81": [2.69, -0.05, -3.89], "Si86": [-0.14, -2.82, -4.06], "Si90": [4.13, -1.13, -2.33], "Si89": [1.14, -4.23, -2.71], "O114": [2.76, -1.24, 4.97], "O149": [-1.01, -3.21, 5.04], "O147": [2.45, 2.63, 5.34], "H115": [3.29, -0.89, 5.69], "O182": [-2.6, -1.57, 6.38], "Si141": [-1.69, -2.9, 6.47], "Si118": [-1.16, 3.15, 6.64], "O194": [-0.97, 1.75, 7.46], "O150": [-0.5, -2.71, 7.54], "O162": [1.89, -1.44, 8.1], "Si136": [0.38, -1.86, 8.59], "O165": [-0.39, -0.47, 8.94]}, "top, those over 0.1 Å from the start": {"H211": [0.0, 0.0, 0.0], "Si102": [0.35, -0.52, -1.41], "O209": [1.54, 0.12, 0.5], "H210": [1.29, -0.14, 1.4], "O152": [-2.19, 0.35, 0.85], "O191": [-0.22, 2.36, 0.89], "O177": [1.76, -1.55, 2.78], "O108": [3.47, -1.5, -0.88], "O107": [2.2, -3.28, -1.87], "O166": [2.7, 0.79, 3.46], "Si124": [2.93, -0.82, 3.62], "O114": [2.75, -1.36, 5.12], "O147": [2.49, 2.57, 5.42], "H115": [3.18, -0.91, 5.86], "O150": [-0.42, -2.66, 7.46]}, "end, those over 0.1 Å from the start": {"H211": [0.99, -1.75, -1.68], "Si102": [-0.23, 0.16, -1.3], "O209": [0.45, -0.38, 0.11], "H210": [0.67, 0.31, 0.75], "O152": [-2.22, 0.35, 0.9], "Si97": [2.04, -2.41, -0.88], "O197": [1.48, -2.96, 0.51], "O108": [3.39, -1.54, -0.91], "O107": [2.44, -3.68, -1.8], "Si124": [2.89, -0.76, 3.52], "Si86": [-0.06, -2.78, -3.93], "Si89": [1.21, -4.34, -2.68], "O114": [2.61, -1.27, 5.02], "H115": [3.06, -0.86, 5.77], "O150": [-0.43, -2.65, 7.45]}}, "other_routes_in_r²SCAN": ["Its top lies 0.19 eV under the given one's, and in it Ge91–Si102 also breaks.", "Its top lies 0.00 eV over the given one's."], "run_times": ["r²SCAN relaxation in our DFT code (208 atoms): 37 s on 16 vCPUs (AMD EPYC).", "r²SCAN single point with a search for lower states in our DFT code, 5 runs (207 to 210 atoms): 97 to 259 s each on 16 vCPUs (AMD EPYC, Intel Xeon).", "sketches of the reaction's routes from a model of springs: 2 s on 2 vCPUs (AMD EPYC).", "searches for saddles and their ends with a learned potential, and not DFT (210 atoms): 157 s on one shared H100.", "r²SCAN single point in our DFT code, 8 runs (210 atoms): 50 to 226 s each on 16 vCPUs (AMD EPYC, Intel Xeon, Intel Xeon Platinum 8259CL, Intel Xeon Platinum 8488C).", "r²SCAN relaxation of a reaction's end in our DFT code, 17 runs (207 to 210 atoms): 113 to 1,161 s each on 16 vCPUs (AMD EPYC, AMD EPYC 9R45, Intel Xeon, Intel Xeon 6975P-C, Intel Xeon Platinum 8375C, Intel Xeon Platinum 8488C).", "search of the reaction's routes with the learned potential PET-MAD (210 atoms): 803 s on 16 vCPUs (AMD EPYC).", "r²SCAN elastic band in our DFT code, 3 runs (210 atoms): 3,423 to 15,485 s each on 16 vCPUs (AMD EPYC, AMD EPYC 9755, Intel Xeon).", "HSE06 relaxation in our DFT code (208 atoms): 221 s on 16 vCPUs (AMD EPYC).", "HSE06 single point with a search for lower states in our DFT code, 5 runs (207 to 210 atoms): 30 to 40 s each on one H100.", "HSE06 relaxation of a reaction's end in our DFT code, 2 runs (210 atoms): 551 to 675 s each on 16 vCPUs (AMD EPYC).", "HSE06 elastic band in our DFT code (210 atoms): 12,807 s on 32 vCPUs (Intel Xeon).", "HSE06 relaxation of a reaction's end in our DFT code (207 atoms): 23 s on one H200.", "HISS single point with a search for lower states in our DFT code, 3 runs (210 atoms): 44 to 57 s each on one H100.", "HISS single point with a search for lower states in our DFT code, 2 runs (207 to 208 atoms): 44 to 58 s each on one H200.", "RPBE single point with a search for lower states in our DFT code, 5 runs (207 to 210 atoms): 51 to 306 s each on 16 vCPUs (AMD EPYC, Intel Xeon).", "r²SCAN+rVV10 single point with a search for lower states in our DFT code, 5 runs (207 to 210 atoms): 75 to 588 s each on 16 vCPUs (AMD EPYC, Intel Xeon).", "LC-ωPBE single point with a search for lower states in our DFT code, 3 runs (210 atoms): 61 to 93 s each on one H100.", "LC-ωPBE single point with a search for lower states in our DFT code, 2 runs (207 to 208 atoms): 60 to 63 s each on one H200.", "r²SCAN displacements of hydrogen in our DFT code, 3 runs (210 atoms): 323 to 741 s each on 16 vCPUs (Intel Xeon)."]}